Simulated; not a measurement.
{"formula": "Ni6ZnGa5", "space_group": "Cmmm", "property": "electric field gradients and quadrupole couplings", "method": {"name": "r²SCAN", "program": "our DFT code", "known_error": "In our tests on 74 crystals, 83 quadrupole couplings of various elements lay typically 10% from the measured ones, and within 25% four times in five, though small ones can be far off."}, "notes": ["The gradients are for atoms at rest. Vzz is the tensor's principal value of largest size. A coupling is the size of eQVzz/h, for the isotope's tabulated quadrupole moment Q (Stone, IAEA, INDC(NDS)-0833, 2021). A site's number counts its element's sites in the structure's order."], "caution": "Some of these results are doubtful; see the notes after them.", "values": {"sites": {"Ni1": {"Vzz_1e21_V_per_m2": 0.69, "asymmetry": 0.26, "isotope": "61Ni", "quadrupole_coupling_size_MHz": 2.71, "highest_NQR_line_MHz": 1.37}, "Ni2": {"Vzz_1e21_V_per_m2": -0.57, "asymmetry": 0.06, "isotope": "61Ni", "quadrupole_coupling_size_MHz": 2.24, "highest_NQR_line_MHz": 1.12}, "Zn": {"Vzz_1e21_V_per_m2": 0.12, "asymmetry": 0.2, "isotope": "67Zn", "quadrupole_coupling_size_MHz": 0.367, "highest_NQR_line_MHz": 0.109}, "Ga1": {"Vzz_1e21_V_per_m2": 1.81, "asymmetry": 0.25, "Vzz_axis": "along b", "isotope": "69Ga", "quadrupole_coupling_size_MHz": 7.49, "highest_NQR_line_MHz": 3.79}, "Ga2": {"Vzz_1e21_V_per_m2": 0.58, "asymmetry": 0.49, "Vzz_axis": "along c", "isotope": "69Ga", "quadrupole_coupling_size_MHz": 2.41, "highest_NQR_line_MHz": 1.25}, "Ga3": {"Vzz_1e21_V_per_m2": -0.62, "asymmetry": 0.76, "Vzz_axis": "along b", "isotope": "69Ga", "quadrupole_coupling_size_MHz": 2.56, "highest_NQR_line_MHz": 1.4}}}, "structure": {"cell": {"a": 4.067, "b": 12.216, "c": 5.732}, "sites": [["Ni", "4k", 0, 0, 0.2571], ["Ni", "8n", 0, 0.3302, 0.2499], ["Zn", "2b", 0.5, 0, 0], ["Ga", "2c", 0.5, 0, 0.5], ["Ga", "4i", 0, 0.1626, 0], ["Ga", "4j", 0, 0.1664, 0.5]], "relaxed_in": "r²SCAN", "starting_structure": "a calculated one from the Alexandria database"}, "ground_state": {"method": "r²SCAN", "program": "our DFT code", "energy_above_hull_meV_per_atom": 29, "magnetic_order": "none"}, "notes_on_the_results": {"notes": ["By Löwdin's projections, Ga1's p orbital along the axis of Vzz holds 0.81 electrons, and the two across it 0.92 each on average; Ga2's p orbital along the axis of Vzz holds 0.82 electrons, and the two across it 0.92 each on average; Ga3's p orbital along the axis of Vzz holds 0.84 electrons, and the two across it 0.83 each on average. These counts move charge from anions to cations, so they compare only between sites with like neighbours, and to about 0.03 electron. In our tests an imbalance of under 0.2 electron followed the gradient poorly.", "The gradient at Ni1 and Ni2 is less sure than the known error says. In our repeats of gradients over 0.3 × 10²¹ V/m² that passed our other checks, our DFT code's and VASP's sizes differed by over a quarter at 17 of 48 sites of Ni and 12 of 44 of Ir, against 4% of all others.", "At Ni1, Ni2 and Zn, a coarser mesh of k-points may change the gradient by up to a quarter, or by 0.04 × 10²¹ V/m² where it is small."]}, "run_times": {"this_property": ["Our DFT code, r²SCAN single point with electric field gradients (12 atoms, 1,344 k-points): 26 s on 16 vCPUs (AMD EPYC).", "Our DFT code, r²SCAN single point with electric field gradients (12 atoms, 576 k-points): 51 s on 4 vCPUs (AMD EPYC).", "Our DFT code, r²SCAN single point (12 atoms, 576 k-points): 78 s on 4 vCPUs (AMD EPYC).", "Together these used 16 vCPU-minutes."]}}